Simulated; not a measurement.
{"material": "anatase TiO₂ with 1 Ba for Ti and 1 O vacancy in 16 formula units, in the lowest arrangement found, stress-free", "wanted": "its permittivity, soft modes and gap, as a capacitor's dielectric", "series": ["anatase TiO₂ with 1 M for Ti and 1 O vacancy in 16 formula units, in the lowest arrangement found, stress-free: M changes", "anatase TiO₂ with n times 1 Ba for Ti and 1 O vacancy, in the lowest arrangement found, stress-free: the share changes", "anatase TiO₂ with 1 Ba for Ti in 16 formula units, made neutral, in the lowest arrangement found, stress-free: what makes it neutral changes"], "method": "Plane-wave PAW DFT in VASP 6.6.1 (a patched build, r10), at 0 K and without spin, in a neutral periodic cell, Ti₁₅BaO₃₁. It has a cutoff of 600 eV, mostly the GW potentials, a correction for Pulay stress, and 4 k-points, moved a quarter of a step off Γ. The learned potential PET-MAD relaxed all 9 distinct arrangements of the added and missing atoms. It then searched for distortions from 196 shaken starts, and PBEsol relaxed its lowest 2 minima and went on from the lowest. The arrangements had two searches, of which the second and longer favoured symmetric ones, and replaced the first only if PBEsol put it 3 meV per formula unit lower. Each functional relaxed the atoms and the lattice itself, and went on downhill wherever a vibration at Γ was unstable, alone or with a strain, whose stiffness was taken from the learned potential. So only distortions with this cell's period were tried. Force constants are by central differences: along all 138 directions in PBEsol, and along the soft and polar ones (29 in r²SCAN+rVV10 and 29 in the LDA) in the others, with PBEsol's between the rest. Optical permittivities and Born charges are by perturbation theory, which VASP doesn't have for meta-GGAs. So each permittivity that is labelled r²SCAN+rVV10 has that functional's structure and forces, but PBEsol's optical part and Born charges on that structure. For fields of 1 MV/cm, the atoms are relaxed at fixed strain under the field's forces on their zero-field Born charges, with the symmetry that the field leaves. Gaps are on a finer mesh through Γ. A hybrid's is for the r²SCAN+rVV10 structure, as PBEsol's gap there plus the hybrid's change from it on a coarse mesh. The dielectric-dependent hybrid is PBE0 with its share of exact exchange set to 1 over PBEsol's mean optical permittivity there.", "definitions": "Permittivities are relative and at fixed strain, for one domain with classical ions at 0 K, and have no part from moving walls, hopping defects or carriers. a, b and c are the conventional axes of the ideal anatase structure, as this cell deforms them. Where it shears them, values along a, b and c are along the three perpendicular directions that lie nearest to them. A mean is a third of the trace. A numerical range is for every force constant being 0.1 eV/Å² stiffer or softer, and a permittivity is given as over a value where a direction that carries a dipole is too flat to resolve. The permittivity between two fields is the change in electric displacement over the change in field, each applied to the relaxed cell. An axis's soft mode is the lowest transverse vibration that gives at least a tenth of the ions' permittivity along it, or else the one that gives most. Where several give about a tenth, a slight change in the forces can change which that is. A negative frequency is an imaginary one. A polar distortion is one that allows a polarisation which the ions on their ideal sites wouldn't, and may be only a dopant's off-centring. Shifts are from the nearest ideal sites, less the anions' mean shift. Their polarisation has no part from the electrons, and includes that of the atoms that move around a dopant or vacancy, which isn't ferroelectricity. Space groups hold within 0.012 Å, and coordinations are Hoppe's effective ones. A cell's framework is the bonds of the cations on Ti's sites, up to 1.3 times each one's mean length. The cell counts as its phase while it keeps most of the ideal framework's bonds, gains few others, and keeps roughly its shape, so it may be tilted, distorted, or rebuilt around a dopant.", "known_errors": ["Against measurements, where the first method is judged by marks that were set beforehand. In these checks alone, a cell with any polar distortion counts as having a 1/ε of 0, since none of the measured crystals is ferroelectric.", "1/ε of rutile, anatase, SnO₂ and GeO₂ at room temperature, in r²SCAN+rVV10, PBEsol and the LDA: 7 values are off by a mean 27%, 31% and 21%, or with signs −23%, −31% and −19% (mark 20%). That misses.", "1/ε of rutile, titanates and BaZrO₃ under 50 K, in r²SCAN+rVV10, PBEsol and the LDA: 6 values are off by a mean 32%, 49% and 31%, or with signs −27%, −49% and −2.7% (mark 20%). That misses.", "1/ε between undoped oxides or their axes, in r²SCAN+rVV10, PBEsol and the LDA: 20 changes are off by 23%, 24% and 26% of their mean size (mark 50%); the sign is right in 20, 20 and 20 of 20 (mark 80%). That passes. Scored again afterwards, with each polar cell's own permittivity: 20 changes are off by 24%, 26% and 26% of their mean size; the sign is right in 20, 19 and 20 of 20.", "1/ε with doping or alloying, in rutile, perovskites and MgO, where Al in rutile has only a sign, in r²SCAN+rVV10, PBEsol and the LDA: 7 changes are off by 132%, 122% and 136% of their mean size (mark 50%); the sign is right in 8, 5 and 7 of 10 (mark 80%). That misses. Scored again afterwards, with each polar cell's own permittivity: 7 changes are off by 62%, 72% and 63% of their mean size; the sign is right in 8, 6 and 7 of 10.", "SrTiO₃'s permittivity between ±1 MV/cm at room temperature, from a fit that is probably extrapolated, and which of two directions in rutile a field lowers more, in r²SCAN+rVV10, PBEsol and the LDA: 1 value is off by 39%, 54% and 17%, or with signs 39%, 54% and 17% (mark 30%); the sign is right in 1, 1 and 1 of 1 (mark 100%). That misses.", "Undoped oxides' soft modes at room temperature, in r²SCAN+rVV10, PBEsol and the LDA: 11 values are off by a mean 17%, 27% and 15%, or with signs −14%, −27% and −9% (mark 15%). That misses.", "Undoped oxides' lattice constants at room temperature, in r²SCAN+rVV10, PBEsol and the LDA: 12 values are off by a mean 0.2%, 0.3% and 1.2%, or with signs −0.2%, −0.3% and −1.2% (mark 0.5%). That passes.", "Undoped oxides' optical permittivity, which for the first method is PBEsol's on its structure, in r²SCAN+rVV10, PBEsol and the LDA: 7 values are off by a mean 15%, 16% and 15%, or with signs 15%, 16% and 15% (mark 10%). That misses.", "Undoped oxides' gaps, mostly optical ones, in HSE06, the dielectric-dependent hybrid, r²SCAN+rVV10, PBEsol and the LDA: 18 values are off by a mean 8%, 6%, 29%, 42% and 40%, or with signs −2.6%, 3.0%, −29%, −42% and −40% (mark 10%); 11 changes are off by 38%, 20%, 38%, 48% and 43% of their mean size (mark 50%); the sign is right in 10, 11, 10, 9 and 10 of 11 (mark 80%). That passes.", "A ferroelectric cell's permittivity is that of one frozen domain. So a dopant or strain that makes it more polar can lower it here, and yet raise it at room temperature, by bringing the Curie point nearer. No such permittivity has a check against measurements.", "A finer k-mesh moved a soft mode's force constant by up to 0.1 eV/Å² in rutile, anatase and SrTiO₃, which is about 3% of a permittivity of 100, and 30% of one of 1,000. Equivalent axes can differ by as much. Four cases were repeated whole on finer meshes, which moved their gaps by under 1%.", "In the first 63 repeats in Quantum ESPRESSO, with other potentials, PBEsol's 1/ε differed by a median 3%. Soft crystals differed more: KTaO₃'s permittivity was about 330 here and 2,500 there, and BaO's 109 and 75.", "A doped cell is one arrangement, and not an average over them. So the arrangement, and the cell's shape, can decide the sign of a change, and of a trend with the share.", "The learned potential slightly favours polar forms. Of the first 135 cells that were searched again from another seed, two ended lower, by 1 and 4 meV per formula unit. "], "doubts": ["Some of these results are doubtful; see the notes after them."], "static_permittivity_along_a_b_c": {"r²SCAN+rVV10": [74.2, 50.3, 26.6], "PBEsol": [66.4, 54.8, 28.9], "LDA": [131, 46.9, 25.2]}, "mean_static_permittivity": {"r²SCAN+rVV10": 50.4, "PBEsol": 50.0, "LDA": 67.7}, "principal_static_permittivities": {"r²SCAN+rVV10": [25.8, 50.3, 75.0], "PBEsol": [27.7, 55.1, 67.3], "LDA": [25.2, 46.9, 131]}, "optical_permittivity_along_a_b_c": {"PBEsol on the r²SCAN+rVV10 structure": [6.54, 6.23, 5.93], "PBEsol": [6.51, 6.18, 5.92], "LDA": [6.61, 6.32, 5.96]}, "along a (the most polarisable axis in PBEsol)": {"static_permittivity's_numerical_range": {"r²SCAN+rVV10": [68.5, 84.9], "PBEsol": [63.4, 71.0], "LDA": [99.9, 300]}, "permittivity_between_fields_of_±1_MV_per_cm": {"r²SCAN+rVV10": 79.2, "PBEsol": 82.8, "LDA": 68.1}, "polarisation_gained_in_each_field_uC_per_cm2": {"r²SCAN+rVV10": [9.06, 4.79], "PBEsol": [9.68, 4.8], "LDA": [5.94, 5.94]}, "energy_stored_in_each_field_J_per_cm3": {"r²SCAN+rVV10": [2.5, 2.24], "PBEsol": [2.58, 2.3], "LDA": [2.47, 2.47]}}, "soft_mode_along_a_b_c_per_cm": {"r²SCAN+rVV10": [41, 259, 338], "PBEsol": [46, 142, 350], "LDA": [30, 122, 341]}, "its_share_of_the_ions'_permittivity": {"r²SCAN+rVV10": [0.21, 0.33, 0.12], "PBEsol": [0.1, 0.12, 0.09], "LDA": [0.56, 0.11, 0.27]}, "the_cell's_lowest_and_highest_optical_vibration_per_cm": {"PBEsol": [46, 887]}, "gap_eV": {"r²SCAN+rVV10": 2.61, "PBEsol": 2.22, "LDA": 2.18, "HSE06": 3.75, "dielectric-dependent hybrid": 3.66}, "dielectric-dependent_hybrid's_share_of_exact_exchange": 0.16, "space_group": {"r²SCAN+rVV10": "P1, with a polar distortion", "PBEsol": "P1, with a polar distortion", "LDA": "Pm, whose arrangement is itself polar"}, "a_b_c_A": {"r²SCAN+rVV10": [3.775, 3.815, 9.677], "PBEsol": [3.77, 3.817, 9.706], "LDA": [3.742, 3.775, 9.602]}, "angles_deg": {"r²SCAN+rVV10": [88.2, 90.1, 90.0], "PBEsol": [88.1, 90.1, 90.0], "LDA": [88.1, 90.0, 90.0]}, "volume_per_formula_unit_A3": {"r²SCAN+rVV10": 34.82, "PBEsol": 34.89, "LDA": 33.89}, "mean_polar_shift_of_Ti_along_a_b_c_A": {"r²SCAN+rVV10": [-0.006, 0.043, 0.042], "PBEsol": [-0.007, 0.044, 0.044], "LDA": [0.0, 0.042, 0.041]}, "polarisation_of_the_ions'_shifts_by_formal_charges_uC_per_cm2": {"r²SCAN+rVV10": 16.0, "PBEsol": 16.1, "LDA": 16.1}, "what_explains_them_in_r²SCAN+rVV10": {"by_element": {"Ti": {"mean_bond_A": 1.933, "shortest_bond_A": 1.745, "coordination": 5.6, "largest_shift_A": 0.57, "mean_PBEsol_born_charge_along_a_b_c_e": [6.31, 5.97, 5.46]}, "Ba": {"mean_bond_A": 2.635, "shortest_bond_A": 2.427, "coordination": 6.6, "largest_shift_A": 1.31, "mean_PBEsol_born_charge_along_a_b_c_e": [3.25, 2.86, 2.92]}, "O": {"largest_shift_A": 0.6, "mean_PBEsol_born_charge_along_a_b_c_e": [-3.16, -2.98, -2.74]}}, "framework's_bonds": {"ideal": 93, "lost": 1, "new": 6}, "cations_on_the_sites_beside_each_anion_vacancy": ["Ba Ti Ti"], "valence_edge": {"over_the_mean_potential_at_the_oxygen_cores_eV": 122.34, "elements'_shares": {"O": 0.95}}, "conduction_edge": {"over_the_mean_potential_at_the_oxygen_cores_eV": 124.94, "elements'_shares": {"Ti": 0.96}}}, "changes": {"from": "anatase TiO₂, stress-free", "1000 over the mean static permittivity": {"r²SCAN+rVV10": -1.1, "PBEsol": 0.7, "LDA": -7.6, "methods_agree_on_the_sign": "no"}, "the permittivity between fields of ±1 MV/cm along the most polarisable axis": {"r²SCAN+rVV10": 21.9, "PBEsol": 20.2, "LDA": 15.0, "methods_agree_on_the_sign": "yes"}, "the gap, in eV": {"r²SCAN+rVV10": 0.06, "PBEsol": 0.08, "LDA": 0.07, "HSE06": 0.06, "dielectric-dependent hybrid": 0.16, "methods_agree_on_the_sign": "yes"}}, "r²SCAN+rVV10_structure": {"cell_A": [[7.549, 0.003, -0.004], [0.003, 7.63, 0.124], [-0.005, 0.154, 9.676]], "fractional_positions": {"Ti": "0.9921 0.9871 0.0150; 0.2503 0.3197 0.4957; 0.9972 0.2367 0.2485; 0.2515 0.0130 0.7923; 0.9997 0.4896 0.9974; 0.9930 0.7207 0.2485; 0.2509 0.5530 0.7541; 0.5114 0.9869 0.0151; 0.7501 0.2520 0.5038; 0.5021 0.2361 0.2486; 0.7513 0.9966 0.7524; 0.5034 0.4891 0.9977; 0.7486 0.7504 0.4904; 0.4914 0.7203 0.2478; 0.7505 0.5018 0.7454", "Ba": "0.2465 0.9142 0.4706", "O": "0.0103 0.9890 0.2146; 0.2503 0.1948 0.6606; 0.0039 0.2549 0.4572; 0.2512 0.0122 0.9804; 0.9951 0.2437 0.0456; 0.2498 0.2495 0.2950; 0.9973 0.0041 0.8062; 0.9870 0.4829 0.2025; 0.2512 0.7858 0.7338; 0.9856 0.7331 0.4426; 0.2509 0.4970 0.9584; 0.2511 0.5300 0.5613; 0.9962 0.7413 0.0370; 0.2491 0.7219 0.2595; 0.0056 0.4958 0.7896; 0.4889 0.9894 0.2139; 0.7510 0.2442 0.7068; 0.4963 0.2534 0.4572; 0.7514 0.9960 0.9680; 0.7519 0.9988 0.5467; 0.5076 0.2436 0.0454; 0.7500 0.2277 0.2981; 0.5049 0.0047 0.8062; 0.5119 0.4825 0.2027; 0.7499 0.7467 0.7071; 0.5126 0.7382 0.4421; 0.7510 0.4925 0.9500; 0.7484 0.4973 0.5436; 0.5050 0.7412 0.0369; 0.7488 0.7458 0.2759; 0.4959 0.4950 0.7899"}}, "notes_on_the_results": {"doubts": ["The anatase cell is partly rebuilt, since its framework has 6 bonds that the ideal phase lacks.", "In the LDA a vibration that carries a dipole is so soft that the static permittivity along a (the most polarisable axis in PBEsol) is uncertain by more than 20%.", "The cell has a polar distortion in r²SCAN+rVV10 and PBEsol but not in the LDA, so their static permittivities may lie on opposite sides of a polar instability.", "In r²SCAN+rVV10 and PBEsol a field of 1 MV/cm seems to switch the cell to another polarisation or form, which may even lie slightly lower, so the permittivity between the fields includes that jump, and may not be reversible.", "In r²SCAN+rVV10, PBEsol and the LDA the cell is polar, so its permittivity may be a frozen ferroelectric's, and far from that at room temperature."]}, "run_times": ["a search with the learned potential PET-MAD (47 atoms): 364 s on 16 vCPUs (AMD EPYC).", "a search with the learned potential PET-MAD (47 atoms): 370 s on 32 vCPUs (Intel Xeon).", "PBEsol relaxation in VASP, 3 runs (47 atoms): 317 to 586 s each on 32 vCPUs (AMD EPYC, Intel Xeon).", "PBEsol forces on displaced atoms in VASP, 11 runs (47 atoms): 1,539 to 4,106 s each on 32 vCPUs (AMD EPYC, Intel Xeon).", "r²SCAN+rVV10 relaxation in VASP, 2 runs (47 atoms): 1,186 to 1,879 s each on 32 vCPUs (AMD EPYC).", "PBEsol permittivity and Born charges by perturbation theory in VASP, 2 runs (47 atoms): 1,556 to 2,189 s each on 32 vCPUs (AMD EPYC, Intel Xeon).", "r²SCAN+rVV10 forces on displaced atoms in VASP, 9 runs (47 atoms): 1,266 to 2,612 s each on 32 vCPUs (AMD EPYC, Intel Xeon).", "r²SCAN+rVV10 relaxation under constant forces in VASP, 5 runs (47 atoms): 651 to 1,612 s each on 32 vCPUs (AMD EPYC, Intel Xeon).", "r²SCAN+rVV10 levels on a fine mesh in VASP (47 atoms): 1,402 s on 32 vCPUs (AMD EPYC).", "PBEsol relaxation under constant forces in VASP, 2 runs (47 atoms): 334 to 678 s each on 32 vCPUs (AMD EPYC).", "PBEsol levels on a fine mesh in VASP, 2 runs (47 atoms): 1,027 to 1,105 s each on 32 vCPUs (AMD EPYC).", "LDA relaxation in VASP (47 atoms): 486 s on 32 vCPUs (Intel Xeon).", "LDA forces on displaced atoms in VASP, 3 runs (47 atoms): 269 to 3,449 s each on 32 vCPUs (AMD EPYC).", "LDA permittivity and Born charges by perturbation theory in VASP (47 atoms): 1,116 s on 32 vCPUs (AMD EPYC).", "LDA relaxation under constant forces in VASP (47 atoms): 605 s on 32 vCPUs (AMD EPYC).", "LDA levels on a fine mesh in VASP (47 atoms): 757 s on 32 vCPUs (AMD EPYC).", "HSE06 single point in VASP (47 atoms): 1,811 s on 32 vCPUs (AMD EPYC).", "dielectric-dependent hybrid single point in VASP (47 atoms): 1,087 s on 32 vCPUs (AMD EPYC)."]}